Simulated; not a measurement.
{"formula": "BiGaO3", "space_group": "R3c", "property": "band gap under pressure", "method": {"name": "r²SCAN, from cells of slightly less and more volume with the shape and atoms relaxed, at 0 K", "program": "dft", "known_error": "In our tests of r²SCAN on nine mostly stiff crystals without moments, the gap's dE/d ln V was on average 1.0 eV from the measured one and its dE/dP 7 meV per GPa, though a soft crystal's error per GPa can be many times that."}, "notes": ["The slopes leave out spin–orbit coupling, which can change them.", "The remaining notes are on the crystal's structure and ground state.", "With spin–orbit coupling a gap in r²SCAN is usually too narrow, so it needn't be nearer the real one than the gap without."], "caution": "The crystal's structure or ground state is in some doubt; see the notes after the results.", "values": {"gap_slope_with_pressure_meV_per_GPa": -12.8, "gap_slope_with_log_volume_eV": 1.44, "least_direct_gap_slope_with_log_volume_eV": 1.21, "hydrostatic_bulk_modulus_GPa": 113}, "structure": {"cell": {"a": 5.528, "c": 13.744}, "sites": [["Bi", "6a", 0, 0, 0], ["Ga", "6a", 0, 0, 0.2228], ["O", "18b", 0.1174, 0.3508, 0.2878]], "relaxed_in": "r²SCAN", "starting_structure": "a calculated one from the Materials Project"}, "ground_state": {"method": "r²SCAN", "program": "dft", "energy_above_hull_meV_per_atom": 51, "band_gap_eV": 3.6, "band_gap_with_spin_orbit_eV": 3.16, "magnetic_order": "none"}, "notes_on_the_results": {"notes": ["With 2% less and more volume (steps of 0.02 in ln V), and the shape and atoms relaxed, the pressure changes by +2.43 and −2.07 GPa, which is a bulk modulus of 113 GPa. Each 1% of volume changes a by 0.25% and c by 0.50%.", "The r²SCAN gap changes by −28 meV when squeezed and by +30 meV when stretched, so dE/d ln V is 1.44 eV and dE/dP is −12.8 meV per GPa.", "The least direct gap changes by −24 meV when squeezed and by +24 meV when stretched, so its dE/d ln V is 1.21 eV and its dE/dP is −10.7 meV per GPa.", "The remaining notes are on the crystal's structure and ground state.", "Another structure of this formula, a measured one (COD 4002370) in space group Pcca, lies 35 meV per atom below the crystal.", "Without spin–orbit coupling, a wide gap in r²SCAN of an oxide of Bi is typically within about 10% of the measured edge of absorption."]}, "run_times": {"this_property": ["r²SCAN relaxation in a fixed cell, 5 runs (10 atoms, 7×7×7 k-mesh): from 6 s (1 step) to 14 s (5 steps) on 16 vCPUs, summing to 48 s.", "r²SCAN single point with band energies, 3 runs (10 atoms, 4×4×4 k-mesh, bands at 42 k-points): 8 to 12 s each on 4 vCPUs (AMD EPYC), summing to 29 s.", "Together these used 15 vCPU-minutes."]}}